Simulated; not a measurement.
{"formula": "C12H22Co5O14", "space_group": "P-1", "property": "orbital make-up of the electronic states", "method": {"name": "r²SCAN+rVV10, with Löwdin's projections of the states", "program": "our DFT code", "known_error": "In our tests on 61 crystals, our DFT code and VASP agreed within 0.05 eV on a centre and 1 point on a share nine times in ten, but another choice of orbitals often changes a share by 10 to 60% of itself, and typically moves a centre by 0.1 eV, or by 0.3 for an early metal's d and 0.7 for a metal's p."}, "notes": ["Our DFT code projects the states on free atoms' orbitals, made orthogonal by Löwdin's method, and our own script averages over energy, so counts and shares are approximate.", "A shell's centre is the mean energy of the middle 80% of its filled states, over all its element's atoms, and its marks are the means around their 10% and 90% points. Its count includes its share of the bonds, so a formally empty shell has one too.", "Energies are from the valence-band top, and states are counted down to −12 eV. A shell may have gaps between its marks, so its centre is a mean and needn't be a level. Weight in a distant band can pull a mark far out, and the centre too.", "The shares of the highest filled and the lowest empty state are means over any states that are degenerate with them. Those within 0.3 eV can differ, since a flatter band nearby can outweigh that state.", "The rest of the states lies in shells that aren't named, such as most elements' outer s, or in no orbital, as between the atoms. Most metals' empty p shells aren't projected on, so their neighbours' counts and shares take in part of that weight.", "The remaining notes are on the crystal's structure and ground state.", "Without a U, the gap in r²SCAN+rVV10 of a compound with moments on an open d shell can be several times too narrow.", "r²SCAN+rVV10 can choose the wrong magnetic order, or give one to a crystal that really has none."], "caution": "Some of these results are doubtful; see the notes after them.", "structure": {"cell": {"a": 6.285, "b": 6.94, "c": 11.312, "alpha": 80.33, "beta": 84.35, "gamma": 74}, "sites": [["Co", "1a", 0, 0, 0], ["Co", "2i", 0.2996, 0.5885, 0.087], ["Co", "2i", 0.3399, 0.2103, 0.9487], ["H", "2i", 0.0601, 0.5142, 0.718], ["H", "2i", 0.0584, 0.7291, 0.4483], ["H", "2i", 0.0462, 0.2259, 0.8146], ["H", "2i", 0.0926, 0.9392, 0.6052], ["H", "2i", 0.1565, 0.3103, 0.3551], ["H", "2i", 0.2845, 0.5388, 0.5056], ["H", "2i", 0.31, 0.7419, 0.6642], ["H", "2i", 0.2977, 0.5877, 0.8504], ["H", "2i", 0.2981, 0.9753, 0.409], ["H", "2i", 0.3729, 0.8638, 0.9017], ["H", "2i", 0.4746, 0.2187, 0.5417], ["C", "2i", 0.0102, 0.3223, 0.3062], ["C", "2i", 0.088, 0.2362, 0.1904], ["C", "2i", 0.1568, 0.7741, 0.617], ["C", "2i", 0.2111, 0.7028, 0.4948], ["C", "2i", 0.367, 0.8106, 0.4169], ["C", "2i", 0.4159, 0.7609, 0.2899], ["O", "2i", 0.0043, 0.8869, 0.8376], ["O", "2i", 0.027, 0.2587, 0.8956], ["O", "2i", 0.2425, 0.2954, 0.1248], ["O", "2i", 0.3108, 0.6501, 0.2567], ["O", "2i", 0.344, 0.8913, 0.9839], ["O", "2i", 0.3594, 0.5006, 0.9212], ["O", "2i", 0.4417, 0.164, 0.774]], "relaxed_in": "r²SCAN+rVV10", "starting_structure": "a measured one from the Crystallography Open Database"}, "values": {"filled_shells": {"Co 3d": {"electrons_per_atom": 7.2, "centre_eV": -1.96, "lower_mark_eV": -5.4, "upper_mark_eV": -0.2}, "H 1s": {"electrons_per_atom": 0.6, "centre_eV": -6.28, "lower_mark_eV": -10.2, "upper_mark_eV": -3.8}, "C 2p": {"electrons_per_atom": 2.6, "centre_eV": -6.24, "lower_mark_eV": -9.2, "upper_mark_eV": -3.8}, "O 2p": {"electrons_per_atom": 4.9, "centre_eV": -5.21, "lower_mark_eV": -8.6, "upper_mark_eV": -2.2}}, "shares_within_0.3_eV_of_the_valence_band_top_percent": {"Co 3d": 90, "O 2p": 7, "C 2p": 1, "H 1s": 1, "the rest": 1}, "shares_within_0.3_eV_of_the_conduction_band_bottom_percent": {"Co 3d": 93, "O 2p": 5, "C 2p": 1, "the rest": 1}, "shares_of_the_highest_filled_state_percent": {"Co 3d": 92, "O 2p": 7, "the rest": 1}, "shares_of_the_lowest_empty_state_percent": {"Co 3d": 92, "O 2p": 5, "C 2p": 1, "the rest": 2}, "other_spins_edge_below_the_valence_band_top_eV": 0.09, "other_spins_edge_above_the_conduction_band_bottom_eV": 0.01, "top_and_bottom_have_opposite_spins": false}, "ground_state": {"method": "r²SCAN+rVV10", "program": "our DFT code", "energy_above_hull_meV_per_atom": 88, "magnetic_order": "ferrimagnetic", "kind_of_order_is_decided_in_this_method": false}, "notes_on_the_results": {"notes": ["What a shell has below the lowest energy that is counted, as in the 2s bands of N, O and F, is left out, so its count can be short. That limit may run through a band here, so the marks and centres of H 1s may depend on it.", "The remaining notes are on the crystal's structure and ground state.", "The magnetic order is undecided, since the lowest states are too close to rank with confidence."]}, "run_times": {"this_property": ["Our DFT code, r²SCAN+rVV10 single point with density of states (53 atoms, 48 k-points, 405-point k-mesh for the density of states, spin-polarised): 8.1 min on 16 vCPUs (AMD EPYC)."]}}